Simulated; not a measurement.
{"formula": "Ir2Zn3Sn2", "space_group": "P6_3/mmc", "property": "electric field gradients and quadrupole couplings", "method": {"name": "r²SCAN", "program": "dft", "known_error": "These runs use's own PAW data, which differ from the ground state's."}, "notes": ["The gradients are for atoms at rest. Vzz is the tensor's principal value of largest size. A coupling is the size of eQVzz/h, for the isotope's tabulated quadrupole moment Q (Stone, IAEA, INDC(NDS)-0833, 2021). A site's number counts its element's sites in the structure's order.", "Spin–orbit coupling is left out, which can move the gradients at and beside Ir and Sn. In our tests it moved some heavy elements' by next to nothing, and Bi's in Bi₂Se₃ by over half."], "caution": "Some of these results are doubtful; see the notes after them.", "values": {"sites": {"Ir1": {"Vzz_1e21_V_per_m2": -18.2, "asymmetry": 0.0, "Vzz_axis": "along c (towards a neighbouring Zn)", "isotope": "191Ir", "quadrupole_coupling_size_MHz": 359, "highest_NQR_line_MHz": 179}, "Ir2": {"Vzz_1e21_V_per_m2": -6.3, "asymmetry": 0.0, "Vzz_axis": "along c (towards a neighbouring Sn)", "isotope": "191Ir", "quadrupole_coupling_size_MHz": 124, "highest_NQR_line_MHz": 62.2}, "Zn1": {"Vzz_1e21_V_per_m2": 12.4, "asymmetry": 0.0, "isotope": "67Zn", "quadrupole_coupling_size_MHz": 36.5, "highest_NQR_line_MHz": 11.0}, "Zn2": {"Vzz_1e21_V_per_m2": -5.52, "asymmetry": 0.0, "isotope": "67Zn", "quadrupole_coupling_size_MHz": 16.3, "highest_NQR_line_MHz": 4.89}, "Sn": {"Vzz_1e21_V_per_m2": -2.75, "asymmetry": 0.0}}}, "structure": {"cell": {"a": 4.288, "c": 15.52}, "sites": [["Ir", "2a", 0, 0, 0], ["Ir", "2c", "1/3", "2/3", 0.25], ["Zn", "2d", "1/3", "2/3", 0.75], ["Zn", "4e", 0, 0, 0.1682], ["Sn", "4f", "1/3", "2/3", 0.0731]], "relaxed_in": "r²SCAN", "starting_structure": "a calculated one, made by putting other elements into a structure from the Materials Project or the Crystallography Open Database and relaxing it with the learned potential PET-OMat"}, "ground_state": {"method": "r²SCAN", "program": "dft", "energy_above_hull_meV_per_atom": 7, "magnetic_order": "none"}, "notes_on_the_results": {"notes": ["By Löwdin's projections in the DFT code, Ir1's d orbitals hold 8.33 electrons, and dxy + dx²−y² − (dxz + dyz)/2 − dz² is −0.07, with z along the axis of Vzz; Ir2's d orbitals hold 8.58 electrons, and dxy + dx²−y² − (dxz + dyz)/2 − dz² is +0.09, with z along the axis of Vzz. These counts move charge from anions to cations, so they compare only between sites with like neighbours, and to about 0.03 electron. A positive imbalance makes Vzz more positive, but uneven p orbitals, which aren't counted, often outweigh it.", "The gradient at Ir1 and Ir2 is less sure than the known error says.", "At Zn1, Zn2 and Sn, a coarser mesh of k-points may change the gradient by up to a quarter, or by 0.04 × 10²¹ V/m² where it is small."]}, "run_times": {"this_property": ["r²SCAN single point with electric field gradients (14 atoms, 900 k-points): 23 s on 4 vCPUs (AMD EPYC).", "r²SCAN single point with electric field gradients on a coarser k-mesh as a check (14 atoms, 576 k-points): 52 s on 4 vCPUs (Intel Xeon).", "r²SCAN single point (14 atoms, 576 k-points): 47 s on 4 vCPUs (AMD EPYC).", "Together these used 8.1 vCPU-minutes."]}}